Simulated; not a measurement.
{"formula": "AgGaP2O7", "space_group": "P2_1/c", "property": "electric field gradients and quadrupole couplings", "method": {"name": "r²SCAN", "program": "dft", "known_error": "In our tests on 74 crystals, 83 quadrupole couplings of various elements lay typically 10% from the measured ones, and within 25% four times in five, though small ones can be far off."}, "notes": ["The gradients are for atoms at rest. Vzz is the tensor's principal value of largest size. A coupling is the size of eQVzz/h, for the isotope's tabulated quadrupole moment Q (Stone, IAEA, INDC(NDS)-0833, 2021). A site's number counts its element's sites in the structure's order.", "The remaining notes are on the crystal's structure and ground state.", "r²SCAN puts Cu's and Ag's filled d levels too high, so such a compound's gap is typically 0.8 to 1.5 eV too narrow, and can close."], "caution": "Some of these results are doubtful; see the notes after them.", "structure": {"cell": {"a": 7.037, "b": 9.907, "c": 8.049, "beta": 109.22}, "sites": [["Ag", "4e", 0.1639, 0.1826, 0.0599], ["Ga", "4e", 0.233, 0.6053, 0.2608], ["P", "4e", 0.1412, 0.59, 0.8259], ["P", "4e", 0.461, 0.6427, 0.6966], ["O", "4e", 0.0182, 0.0272, 0.2224], ["O", "4e", 0.0733, 0.7233, 0.7273], ["O", "4e", 0.1431, 0.5973, 0.0113], ["O", "4e", 0.3178, 0.621, 0.5128], ["O", "4e", 0.3333, 0.0802, 0.7696], ["O", "4e", 0.3662, 0.564, 0.8263], ["O", "4e", 0.4809, 0.7094, 0.2573]], "relaxed_in": "r²SCAN", "starting_structure": "a guess, made by putting other elements into another crystal's structure, and relaxing or resizing it with learned potentials"}, "values": {"sites": {"Ag": {"Vzz_1e21_V_per_m2": 6.53, "asymmetry": 0.78}, "Ga": {"Vzz_1e21_V_per_m2": -2.3, "asymmetry": 0.76, "Vzz_axis": "towards a neighbouring O", "isotope": "69Ga", "quadrupole_coupling_size_MHz": 9.5, "highest_NQR_line_MHz": 5.19}, "P1": {"Vzz_1e21_V_per_m2": 4.76, "asymmetry": 0.08}, "P2": {"Vzz_1e21_V_per_m2": 4.88, "asymmetry": 0.19}, "O1": {"Vzz_1e21_V_per_m2": 9.05, "asymmetry": 0.66, "isotope": "17O", "quadrupole_coupling_size_MHz": 5.6, "highest_NQR_line_MHz": 1.57}, "O2": {"Vzz_1e21_V_per_m2": 8.33, "asymmetry": 0.77, "isotope": "17O", "quadrupole_coupling_size_MHz": 5.15, "highest_NQR_line_MHz": 1.42}, "O3": {"Vzz_1e21_V_per_m2": 11.6, "asymmetry": 0.25, "isotope": "17O", "quadrupole_coupling_size_MHz": 7.18, "highest_NQR_line_MHz": 2.13}, "O4": {"Vzz_1e21_V_per_m2": 11.5, "asymmetry": 0.12, "isotope": "17O", "quadrupole_coupling_size_MHz": 7.11, "highest_NQR_line_MHz": 2.13}, "O5": {"Vzz_1e21_V_per_m2": 9.65, "asymmetry": 0.5, "isotope": "17O", "quadrupole_coupling_size_MHz": 5.98, "highest_NQR_line_MHz": 1.72}, "O6": {"Vzz_1e21_V_per_m2": 12.6, "asymmetry": 0.55, "isotope": "17O", "quadrupole_coupling_size_MHz": 7.83, "highest_NQR_line_MHz": 2.23}, "O7": {"Vzz_1e21_V_per_m2": 9.02, "asymmetry": 0.9, "isotope": "17O", "quadrupole_coupling_size_MHz": 5.59, "highest_NQR_line_MHz": 1.5}}}, "ground_state": {"method": "r²SCAN", "program": "dft", "energy_above_hull_meV_per_atom": 0, "magnetic_order": "none"}, "notes_on_the_results": {"notes": ["By Löwdin's projections, Ga's p orbital along the axis of Vzz holds 0.43 electrons, and the two across it 0.41 each on average. These counts move charge from anions to cations, so they compare only between sites with like neighbours, and to about 0.03 electron. In our tests an imbalance of under 0.2 electron followed the gradient poorly.", "Where the asymmetry is near 1, Vzz's sign and axis say little."]}, "run_times": {"this_property": ["r²SCAN single point with electric field gradients (44 atoms, 90 k-points): 24 s on 16 vCPUs (AMD EPYC).", "r²SCAN single point (44 atoms, 90 k-points): 41 s on 16 vCPUs (AMD EPYC).", "Together these used 17 vCPU-minutes."]}}